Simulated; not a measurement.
{"formula": "Fe2VBr8", "space_group": "C2/m", "property": "Bader charges", "method": {"name": "r²SCAN+U+rVV10 (U = 2.5 eV on Fe and 1 eV on V), with Bader's analysis of the density", "program": "our DFT code", "known_error": "In our tests on over 100 crystals, our DFT code's and VASP's mean charges of an element differed by 0.01 e in the median, and by about 0.3 e at most, in perchlorates, where our DFT code's match a calculation with all the electrons."}, "notes": ["Sites are numbered by element in the order of the structure's list, and are given only where an element's atoms differ by 0.05 e or more.", "A Bader charge is not an oxidation state: in a salt it's usually smaller, and in an alloy it also counts how the atoms share the space.", "Our own script averages the atoms' charges, and gives any maximum of the density on a bond between two like atoms of a non-metal or metalloid to those atoms.", "The remaining notes are on the crystal's structure and ground state.", "In our tests on five chlorides and bromides, the gap in r²SCAN with a U was up to 1.5 eV too narrow.", "r²SCAN+U+rVV10 can choose the wrong magnetic order, or give one to a crystal that really has none."], "caution": "The crystal's structure or ground state is in some doubt; see the notes after the results.", "values": {"mean_charges_e": {"Fe": 1.38, "V": 1.42, "Br": -0.52}, "charges_of_unlike_sites_e": {"Br1": -0.55, "Br2": -0.47, "Br3": -0.53}, "mean_basin_volumes_Å3": {"Fe": 12.3, "V": 11.6, "Br": 35.8}}, "structure": {"cell": {"a": 13.254, "b": 7.861, "c": 6.216, "beta": 91.97}, "sites": [["Fe", "4i", 0.1686, 0, 0.6236], ["V", "2a", 0, 0, 0], ["Br", "4i", 0.1678, 0, 0.2396], ["Br", "4i", 0.3363, 0, 0.7306], ["Br", "8j", 0.0794, 0.2367, 0.7635]], "relaxed_in": "r²SCAN+U+rVV10 (U = 2.5 eV on Fe and 1 eV on V)", "starting_structure": "a calculated one from the Alexandria database"}, "ground_state": {"method": "r²SCAN+U+rVV10", "program": "our DFT code", "energy_above_hull_meV_per_atom": 73, "magnetic_order": "antiferromagnetic"}, "notes_on_the_results": {"notes": ["The remaining notes are on the crystal's structure and ground state.", "The crystal's relaxation moved far from the starting structure."]}, "run_times": {"this_property": ["Our DFT code, r²SCAN+U+rVV10 single point with Bader charges (22 atoms, 72 k-points, spin-polarised): 53 s on 16 vCPUs (Intel Xeon)."]}}